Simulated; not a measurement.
{"formula": "MoSe2", "space_group": "P6_3/mmc", "property": "a dopant's or impurity's charge states, levels and formation energy", "of": {"defect": "Sb on Se's site"}, "series": ["Guests on Se's site in MoSe2 (P6_3/mmc)", "Sb on Se's site in different crystals"], "results": {"r²SCAN+rVV10": {"method": {"name": "r²SCAN+rVV10 supercell at one k-point, searched from several starting structures in PBEsol, corrected for its size, and set against HSE06's band edges, with the energies of the states that are stable or nearly so from a larger supercell of 114 atoms at four k-points", "program": "VASP 6.6.1 for the supercells and the alignment of the band edges, and our DFT code for the host's permittivities, gap in HSE06 and competing phases, with our own scripts for the search, the relaxations and the size correction", "known_error": "As it's run here, 23 levels of single acceptors were 0.20 eV from measured ones on average, or 48% of their mean depth, and mostly too deep. It gave no value for 1 more, which may be the harder ones. The tests of the method as it's run here weren't blind: the calculation, and our rules for which values count, were refined after results on those cases had been seen, though nothing was fitted to them. With earlier builds and no larger supercell, a blind test missed our pass mark on 15 acceptors, whose depths were 0.20 eV from measured ones on average (75% of the mean depth), and mostly too large. Formation energies were checked only for 8 interstitial 3d metals in Si, and were 0.43 eV (16%) from measured ones on average, and mostly too low.", "formation_energies": "They are VASP's, all raised by 0.01 eV, which is our DFT code's difference from it on single points at a charge of −1, each with its own elements. That is because VASP's PAW files here are lighter."}, "values": {"host_band_gap_in_HSE06_eV": 1.39, "stable_charges": [0, -1], "transition_levels": [{"charges": "0/-1", "rests_on": "a hydrogen-like model with r²SCAN's band mass", "above_valence_band_eV": 0.08, "below_conduction_band_eV": 1.31, "kind": "shallow acceptor"}], "formation_energy_with_fermi_level_at_valence_band_top_eV": {"0": 1.21, "-1": 1.29}, "formation_energy_with_fermi_level_in_mid_gap_eV": 0.6, "growth_for_these_energies": {"favours_the_defect": "most", "chemical_potentials_from_elements_at_0_K_eV": {"Sb": -0.06, "Se": -1.13}, "in_equilibrium_with": ["elemental Mo", "solid MoSb₂Se from the Materials Project"]}}, "bader_charges": {"method": "Bader's partition of r²SCAN+rVV10's density in our DFT code, on VASP's structures and spins, in units of e. They are usually much smaller than formal charges.", "by_the_cell's_charge": {"−1": {"guest": -0.01, "atom_that_it_replaces": -0.53, "nearest_neighbours": [{"element": "Mo", "count": 3, "mean_charge": 0.91, "in_the_perfect_crystal": 1.07}, {"element": "Se", "count": 6, "mean_charge": -0.58, "in_the_perfect_crystal": -0.53}]}}}, "second_code": {"method": "Our DFT code repeated the stable states in r²SCAN+rVV10 as single points on VASP's structures and spins, with its own PAW files and its own energies of the elements. It then searched each for a lower electronic state, with the spin free and the atoms held. The structures, the band edges, any change in a larger supercell and any hydrogen-like estimate are taken from the first calculation, so those aren't checked.", "formation_energy_from_the_elements_in_mid_gap": {"VASP_eV": 1.66, "dft_eV": 1.67, "difference_as_percent": 0.5}, "search_by_charge": {"−1": "It found no state more than 0.05 eV lower."}}}, "HSE06": {"method": {"name": "HSE06 supercell at one k-point, with the atoms relaxed from where r²SCAN+rVV10 left them after a search in PBEsol, and corrected for its size, with r²SCAN+rVV10's changes of energy in a larger supercell of 114 atoms at four k-points", "program": "Our DFT code, after the semilocal runs in VASP 6.6.1, with our own scripts for the search, the relaxations and the size correction", "known_error": "As it's run here, 22 levels of single acceptors were 0.12 eV from measured ones on average, or 29% of their mean depth. It gave no value for 2 more, which may be the harder ones. The tests of the method as it's run here weren't blind: the calculation, and our rules for which values count, were refined after results on those cases had been seen, though nothing was fitted to them."}, "values": {"host_band_gap_eV": 1.41, "stable_charges": [0, -1], "transition_levels": [{"charges": "0/-1", "above_valence_band_eV": 0.09, "below_conduction_band_eV": 1.32, "doubt": "Its hole may be widely spread, which in so small a cell makes it too deep"}]}}, "DD-RSH-CAM": {"method": {"name": "DD-RSH-CAM supercell at one k-point, with the atoms relaxed from where r²SCAN+rVV10 left them after a search in PBEsol, and corrected for its size, with r²SCAN+rVV10's changes of energy in a larger supercell of 114 atoms at four k-points", "program": "Our DFT code, after the semilocal runs in VASP 6.6.1, with our own scripts for the search, the relaxations and the size correction", "known_error": "As it's run here, 20 levels of single acceptors were 0.53 eV from measured ones on average, or 122% of their mean depth, and mostly too deep. We count that as a miss. It gave no value for 4 more, which may be the harder ones. The tests of the method as it's run here weren't blind: the calculation, and our rules for which values count, were refined after results on those cases had been seen, though nothing was fitted to them."}, "values": {"host_band_gap_eV": 1.38, "stable_charges": [0, -1], "transition_levels": [{"charges": "0/-1", "above_valence_band_eV": 0.13, "below_conduction_band_eV": 1.25, "doubt": "Its hole may be widely spread, which in so small a cell makes it too deep"}]}}}, "agreement": "The functionals r²SCAN+rVV10, HSE06 and DD-RSH-CAM agree that this defect can turn negative (an acceptor level), and that it is stable at a charge of 0 and −1. A level counts here however deep it is, and needn't dope the crystal. The one level that can be compared is (0/−1): r²SCAN+rVV10, HSE06 and DD-RSH-CAM put it 6%, 6% and 9% of the way up their gaps, and differ by 3% of the gap. In r²SCAN+rVV10 it is taken as shallow, with a hydrogen-like model's depth. These results aren't independent: the hybrids start from r²SCAN+rVV10's structures and spins, or from each other's, and try no other charge, and r²SCAN+rVV10 takes HSE06's band edges.", "formation_energy_from_the_elements_in_mid_gap": {"about": "The guest comes from its element at 0 K, and any atom that it replaces returns to its own, so no compound limits their chemical potentials. The Fermi level is in the middle of HSE06's gap, and each method has its own lowest charge there. The elements have r²SCAN's structures and magnetic orders in each method, but for weak moments and moves worth under 0.05 eV, and any change that r²SCAN found in a larger supercell is added in each. Unless it's noted otherwise, the r²SCAN and rev-vdW-DF2 values are VASP's, shifted by our DFT code's difference from it on single points in r²SCAN. The HSE06 value comes from the same code and supercells as its levels, with no dispersion forces. The rev-vdW-DF2 value comes from single points in VASP on r²SCAN's structures and spins, at each charge within 0.5 eV of the lowest in r²SCAN. HSE06's and rev-vdW-DF2's formation energies haven't been checked against measurements.", "r²SCAN+rVV10": {"program": "VASP, shifted towards our DFT code", "charge": -1, "energy_eV": 1.67}, "HSE06": {"program": "our DFT code", "charge": -1, "energy_eV": 1.53, "by_charge_with_fermi_level_at_valence_band_top_eV": {"0": 2.15, "−1": 2.24}}, "rev-vdW-DF2": {"program": "VASP, shifted towards our DFT code", "charge": -1, "energy_eV": 1.56}, "agreement": {"on_the_sign": "they agree", "spread_eV": 0.14, "spread_as_percent_of_the_mean_size": 9}}, "explaining_quantities": {"about": "These are for the first supercell, and the charges that came out stable, except those whose energy is only an estimate. Each functional relaxes from the last one's structure, and stops once it's predicted to gain under 8 meV more (16 in r²SCAN, after its first step), so distances may be a few hundredths of an Å off its own minimum, or still the last one's. One k-point can split bonds that should be equal, by as much as 6% for a soft centre in a narrow gap, and so a splitting of that size doesn't show a real distortion. A guest's move off its site may be false too. Orbitals are Kohn–Sham ones at the supercell's one k-point, which misses the band edges, and count from that functional's own valence-band top with no correction for the cell's charge, so they aren't transition levels. The nearest atoms needn't all be bonded.", "host_band_edges_on_r²SCAN+rVV10's_structure_with_the_mean_potentials_aligned": {"r²SCAN+rVV10": {"valence_band_top_eV": 0.0, "conduction_band_bottom_eV": 0.98}, "HSE06": {"valence_band_top_eV": -0.24, "conduction_band_bottom_eV": 1.15}}, "host_static_permittivity_in_r²SCAN_principal_values": [6.8, 16.4, 16.4], "r²SCAN+rVV10": {"moments_and_shares": "within VASP's atomic spheres", "nearest_atoms_of_the_replaced_atom_Å": {"Mo": [2.52, 2.53, 2.53]}, "by_charge": {"-1": {"no_atom_moved_in_this_functional": true, "nearest_atoms_Å": {"Mo": [2.73, 2.74, 2.75], "Se": [3.31, 3.31, 3.32, 3.32, 3.32, 3.33]}, "guest_off_its_site_Å": 0.27, "largest_move_of_a_host_atom_Å": 0.03, "the_cell's_moment_μB": 0, "highest_filled_orbital": {"eV": 0.01, "percent_on_the_guest": 6}, "lowest_empty_orbital": {"eV": 1.29, "percent_on_the_guest": 0}}}}, "HSE06": {"moments_and_shares": "Hirshfeld's and Voronoi's, in our DFT code", "nearest_atoms_of_the_replaced_atom_Å": {"Mo": [2.51, 2.51, 2.52]}, "by_charge": {"0": {"no_atom_moved_in_this_functional": true, "nearest_atoms_Å": {"Mo": [2.7, 2.72, 2.73], "Se": [3.32, 3.32, 3.33, 3.33, 3.33, 3.33]}, "guest_off_its_site_Å": 0.28, "largest_move_of_a_host_atom_Å": 0.06, "the_cell's_moment_μB": 1, "moment_on_the_guest_μB": 0.07, "highest_filled_orbital": {"eV": -0.18, "percent_on_the_guest": 6}, "lowest_empty_orbital": {"eV": 0.24, "percent_on_the_guest": 8}}, "-1": {"no_atom_moved_in_this_functional": true, "nearest_atoms_Å": {"Mo": [2.72, 2.73, 2.73], "Se": [3.31, 3.31, 3.32, 3.32, 3.32, 3.33]}, "guest_off_its_site_Å": 0.27, "largest_move_of_a_host_atom_Å": 0.03, "the_cell's_moment_μB": 0, "highest_filled_orbital": {"eV": 0.0, "percent_on_the_guest": 7}, "lowest_empty_orbital": {"eV": 1.7, "percent_on_the_guest": 0}}}}, "DD-RSH-CAM": {"moments_and_shares": "Hirshfeld's and Voronoi's, in our DFT code", "nearest_atoms_of_the_replaced_atom_Å": {"Mo": [2.51, 2.52, 2.52]}, "by_charge": {"0": {"no_atom_moved_in_this_functional": true, "nearest_atoms_Å": {"Mo": [2.7, 2.72, 2.73], "Se": [3.32, 3.32, 3.33, 3.33, 3.33, 3.33]}, "guest_off_its_site_Å": 0.28, "largest_move_of_a_host_atom_Å": 0.06, "the_cell's_moment_μB": 1, "moment_on_the_guest_μB": 0.07, "highest_filled_orbital": {"eV": -0.16, "percent_on_the_guest": 7}, "lowest_empty_orbital": {"eV": 0.3, "percent_on_the_guest": 8}}, "-1": {"no_atom_moved_in_this_functional": true, "nearest_atoms_Å": {"Mo": [2.72, 2.73, 2.73], "Se": [3.31, 3.31, 3.32, 3.32, 3.32, 3.33]}, "guest_off_its_site_Å": 0.27, "largest_move_of_a_host_atom_Å": 0.03, "the_cell's_moment_μB": 0, "highest_filled_orbital": {"eV": 0.01, "percent_on_the_guest": 8}, "lowest_empty_orbital": {"eV": 1.69, "percent_on_the_guest": 0}}}}}, "structure": {"host": {"relaxed_in": "r²SCAN+rVV10", "relaxed_by": "our DFT code", "cell": {"a": 3.305, "c": 13.093}, "sites": [["Mo", "2c", "1/3", "2/3", 0.25], ["Se", "4f", "1/3", "2/3", 0.6234]], "starting_structure": "a calculated one from the Materials Project"}, "defect_in_r²SCAN+rVV10": {"supercell_vectors_Å": [[9.916, 0.0, 0.0], [4.958, 8.588, 0.0], [0.0, 0.0, 13.093]], "the_16_nearest_atoms_from_the_guest_by_charge_Å": {"-1": [["Mo", -1.67, -0.96, 1.94], ["Mo", 1.67, -0.97, 1.95], ["Mo", 0.0, 1.94, 1.95], ["Se", 3.3, 0.0, 0.28], ["Se", 1.65, 2.86, 0.28], ["Se", -3.31, 0.0, 0.28], ["Se", -1.66, -2.87, 0.28], ["Se", 1.65, -2.87, 0.29], ["Se", -1.66, 2.86, 0.29], ["Se", 1.65, -0.96, -2.96], ["Se", 0.0, 1.91, -2.96], ["Se", -1.66, -0.96, -2.96], ["Se", 0.0, 0.0, 3.56], ["Mo", 3.31, 1.91, 1.93], ["Mo", 0.0, -3.82, 1.94], ["Mo", -3.32, 1.91, 1.94]]}}}, "notes": {"on all the methods": ["Charges from +1 to −1 were calculated, in a supercell of 54 atoms whose images lie 9.9 Å apart. There, at one mean-value k-point, away from Γ, VASP relaxed 22 defect structures with PBEsol, and then, with r²SCAN+rVV10, the best at each charge that the defect held. A relaxation stops, often at its first step in the second functional, once it is predicted to gain under 4 meV more in the first or 8 meV in the second (16 after its first step), and that gain is counted. One that runs out of steps may have up to 50 meV left. The size correction (after Kumagai and Oba) uses a static permittivity of 6.8 to 16.4 by axis. That correction takes the crystal as uniform, and served for the search's comparisons of sites, structures and spins in PBEsol and r²SCAN+rVV10, and for relaxation energies. For the formation energies and levels it was then replaced, in each functional and supercell, by a like correction for a Gaussian charge in a stack of dielectric slabs, one for each layer, with 0.6 Å of vacuum between them and the same overall permittivities. That includes a dipole across the nearest gap between layers, whose size was matched to the far atoms' potentials. None of the tests against measurements used the slabs. Of the structures in PBEsol, 12 began from random distortions, at charges of +1, 0 and −1. Where PBEsol left other forms near the best there, the lowest few were relaxed in r²SCAN+rVV10 too. That stage found no clearly lower state that is counted.", "Each layer's mean position in its plane was held, since in a supercell one defect can make whole layers slide, as it couldn't in a large crystal.", "Only the nearest neighbours are listed, so longer bonds may be left out.", "Every value leaves out spin–orbit coupling, which in r²SCAN+rVV10 hardly changes the host's gap.", "The host was relaxed with its symmetry kept. On a coarser k-mesh that both codes took, VASP's gap with the supercell's PAW files differs from our DFT code's in HSE06 by −0.001 eV (−0.1%), and in DD-RSH-CAM by +0.014 eV (+1.0%).", "DD-RSH-CAM's share of exact exchange comes from the electronic permittivity in r²SCAN, and wasn't made self-consistent. Fitted to the screening in the random-phase approximation on r²SCAN's bands, its inverse range is 1.35 Å⁻¹.", "The search can still miss a lower structure. In 91 settled defects of a random sample, twelve further random starting structures at each charge that they held lowered the least energy at some Fermi level by over 0.1 eV in 11, in r²SCAN's first supercell. The median of those falls was 0.4 eV (17% of the gap), and the largest 1.9 eV. Counting unstable charges too, 27 of 424 states fell by over 0.1 eV. This record's values include no such further random structures.", "To scale any error here, 0.1 eV is 7.2% of this crystal's gap in HSE06. The tests and other runs of ours that the methods' notes cite mostly used earlier builds of the programs."], "on r²SCAN+rVV10": ["Aligned by the mean electrostatic potential, HSE06's valence-band top lies 0.24 eV below r²SCAN+rVV10's, and its conduction-band bottom 0.18 eV above r²SCAN+rVV10's, whose gap is 0.98 eV with the supercell's settings. Unless it is said below, a deep level stays put while those edges move, so its depth changes by that edge's shift.", "With r²SCAN+rVV10, VASP also relaxed the states that are stable or nearly so in a larger supercell, of 114 atoms whose images lie 14.4 Å apart, and corrected them likewise. That changed their energies by −0.04 eV at +1, 0.00 eV at 0 and +0.02 eV at −1. In that cell they and the perfect crystal were last relaxed with four k-points in place of one, which by itself changed their energies by up to 0.01 eV, except that a state with a trapped or a widely spread carrier kept one, and takes that change from a state without it. The results include those changes, while the structures are the first cell's. Any other charge takes the change of the nearest one that was repeated. Counting from the valence-band top, the first cell alone gave (0/−1) shallow, about 0.083 eV from the valence-band top by a hydrogen-like model.", "The level (0/−1) is shallow: no deeper state of its hole was found by a search that began in PBEsol, and a hydrogen-like model with a calculated band mass of 0.92 free-electron masses binds it by roughly 0.083 eV.", "At a charge of −1, it has 3 Mo at 2.74 Å and 6 Se at 3.32 Å, where Se had 3 Mo at 2.53 Å and 6 Se at 3.31 Å, and lies 0.3 Å off the site.", "With the Fermi level at the valence-band top, the formation energy is 1.52 eV at a charge of +1. By these runs that charge is never stable, and in a larger cell the defect may not keep it.", "With the Fermi level less than 0.10 eV below the conduction-band bottom its energy is below zero, so it would form until it had pushed the Fermi level back.", "The chemical potentials rest on energies at 0 K in r²SCAN+rVV10, by our DFT code, of the elements, the host and any competing phases, each relaxed within its symmetry and searched for lower magnetic states in small cells. Those phases were picked from lists of known and predicted crystals by earlier calculations and learned potentials' estimates, so one may have been missed. Unmeasured cells that seem to be only the host with a little of the guest weren't counted."], "on HSE06": ["Our DFT code then relaxed the perfect cell and four of the defect's structures in HSE06, on the same lattice but without dispersion forces. The perfect cell's atoms moved by up to 0.02 Å, which gained 0.16 eV, and the defect's structures were given the same moves beforehand. The valence-band top and the gap of 1.41 eV are HSE06's by our DFT code for the crystal's own cell, whose atoms were relaxed likewise, but on a k-mesh and with its symmetry kept. That widened the gap by 0.02 eV.", "A carrier is widely spread in the hybrid. In so small a cell such a hole's exchange with itself and the size correction tend to make its level too deep, and it may really be shallow.", "At each structure's end our DFT code searched for a lower electronic state, with the net spin free. The atoms were held in that search, so it can miss a state that is lower only once they have moved. For the states that count it found none more than 0.03 eV lower.", "With r²SCAN+rVV10, VASP also relaxed the states that are stable or nearly so in a larger supercell, of 114 atoms whose images lie 14.4 Å apart, and corrected them likewise. That changed their energies by −0.04 eV at +1, 0.00 eV at 0 and +0.02 eV at −1. In that cell they and the perfect crystal were last relaxed with four k-points in place of one, which by itself changed their energies by up to 0.01 eV, except that a state with a trapped or a widely spread carrier kept one, and takes that change from a state without it. HSE06 wasn't run in that cell, and its energies at those charges are given the same changes. Any other charge takes the change of the nearest one that was repeated.", "As the Fermi level rises through the gap, the defect's charge goes from 0 to −1. (0/−1) lies 0.09 eV above the valence-band top and 1.32 eV below the conduction-band bottom. No positive state was found to be stable in the gap (though the crossing (+1/0) lies only 0.10 eV inside the valence band).", "Counting from the valence-band top, the study from r²SCAN+rVV10's energies, in HSE06's gap of 1.39 eV on r²SCAN's structure, has (0/−1) shallow, about 0.083 eV from the valence-band top by a hydrogen-like model.", "At a charge of −1, it has 3 Mo at 2.73 Å and 2 Se at 3.31 Å, where Se had 3 Mo at 2.51 Å and 2 Se at 3.31 Å, and lies 0.3 Å off the site. At a charge of 0, with one unpaired electron and 50% of the atoms' spin on five Mo and one Sb, it has 3 Mo at 2.70 to 2.73 Å, where Se had 3 Mo at 2.51 Å, and lies 0.3 Å off the site.", "The defect's own relaxation in HSE06 gained 0.00 eV at +1, 0.00 eV at 0 and 0.00 eV at −1. At a charge of 0 a carrier has a wide orbital, which in so small a cell gains up to 0.12 eV too much by exchange with itself, so it may be bound that much less."], "on DD-RSH-CAM": ["Our DFT code then relaxed the perfect cell and four of the defect's structures in DD-RSH-CAM, on the same lattice but without dispersion forces. The perfect cell's atoms moved by up to 0.02 Å, which gained 0.14 eV, and the defect's structures were given the same moves beforehand. The valence-band top and the gap of 1.38 eV are DD-RSH-CAM's by our DFT code for the crystal's own cell, whose atoms were relaxed likewise, but on a k-mesh and with its symmetry kept. That widened the gap by 0.02 eV. DD-RSH-CAM's share of exact exchange falls from 100% at short range to 8% at long range, which is the inverse of the crystal's electronic permittivity, and is half way between at 0.4 Å. Where a band edge is made of d levels whose shell isn't full, DD-RSH-CAM's gap can be far too wide: by 1 to 3 eV in the monoxides from MnO to NiO (Liu et al., 2020, J. Phys.: Condens. Matter 32, 015502). In our tests it is 0.7 eV too wide in TiO₂, whose shell is empty, and in LiCoO₂, whose cobalt has no moment, it is 6.5 eV where HSE06 gives 4.2.", "A carrier is widely spread in the hybrid. In so small a cell such a hole's exchange with itself and the size correction tend to make its level too deep, and it may really be shallow.", "At each structure's end our DFT code searched for a lower electronic state, with the net spin free. The atoms were held in that search, so it can miss a state that is lower only once they have moved. For the states that count it found none more than 0.03 eV lower.", "With r²SCAN+rVV10, VASP also relaxed the states that are stable or nearly so in a larger supercell, of 114 atoms whose images lie 14.4 Å apart, and corrected them likewise. That changed their energies by −0.04 eV at +1, 0.00 eV at 0 and +0.02 eV at −1. In that cell they and the perfect crystal were last relaxed with four k-points in place of one, which by itself changed their energies by up to 0.01 eV, except that a state with a trapped or a widely spread carrier kept one, and takes that change from a state without it. DD-RSH-CAM wasn't run in that cell, and its energies at those charges are given the same changes. Any other charge takes the change of the nearest one that was repeated.", "As the Fermi level rises through the gap, the defect's charge goes from 0 to −1. (0/−1) lies 0.13 eV above the valence-band top and 1.25 eV below the conduction-band bottom. No positive state was found to be stable in the gap (though the crossing (+1/0) lies only 0.06 eV inside the valence band).", "Counting from the valence-band top, the study from r²SCAN+rVV10's energies, in HSE06's gap of 1.4 eV, has (0/−1) shallow, about 0.083 eV from the valence-band top by a hydrogen-like model.", "At a charge of −1, it has 3 Mo at 2.73 Å and 2 Se at 3.31 Å, where Se had 3 Mo at 2.51 Å and 2 Se at 3.31 Å, and lies 0.3 Å off the site. At a charge of 0, with one unpaired electron and 44% of the atoms' spin on four Mo and one Sb, it has 3 Mo at 2.70 to 2.73 Å, where Se had 3 Mo at 2.51 Å, and lies 0.3 Å off the site.", "The defect's own relaxation in DD-RSH-CAM gained 0.00 eV at +1, 0.00 eV at 0 and 0.00 eV at −1. At a charge of 0 a carrier has a wide orbital, which in so small a cell gains up to 0.14 eV too much by exchange with itself, so it may be bound that much less."]}, "run_times": ["HSE06 single point, with a search for lower states, in our DFT code (54 atoms): 351 s on 8 vCPUs (AMD EPYC).", "HSE06 relaxation, with a search for lower states, in our DFT code, 5 runs (54 atoms): 194 to 1,104 s each on 8 vCPUs (AMD EPYC, Intel Xeon).", "HSE06 band edges of the host in our DFT code (6 atoms): 7 s on 16 vCPUs (AMD EPYC).", "HSE06 relaxation of the host's own cell in our DFT code (6 atoms): 10 s on 8 vCPUs (AMD EPYC).", "HSE06 band edges of the host in our DFT code (6 atoms): 25 s on 8 vCPUs (Intel Xeon).", "DD-RSH-CAM single point, with a search for lower states, in our DFT code (54 atoms): 367 s on 8 vCPUs (AMD EPYC).", "DD-RSH-CAM relaxation, with a search for lower states, in our DFT code, 5 runs (54 atoms): 278 to 3,172 s each on 8 vCPUs (AMD EPYC, Intel Xeon).", "DD-RSH-CAM band edges of the host in our DFT code (6 atoms): 7 s on 16 vCPUs (AMD EPYC).", "DD-RSH-CAM relaxation of the host's own cell in our DFT code (6 atoms): 13 s on 8 vCPUs (AMD EPYC).", "DD-RSH-CAM band edges of the host in our DFT code (6 atoms): 30 s on 8 vCPUs (Intel Xeon).", "HSE06 single point of a reference in our DFT code, 2 runs (2 to 3 atoms): 17 to 18 s each on 8 vCPUs (AMD EPYC).", "r²SCAN+rVV10 single point, with a search for lower states, in our DFT code, 2 runs (54 atoms): 113 to 124 s each on 8 vCPUs (AMD EPYC).", "r²SCAN+rVV10 single point of a reference in our DFT code, 2 runs (2 to 3 atoms): 3 to 10 s each on 8 vCPUs (AMD EPYC)."]}